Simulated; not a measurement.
{"material": "amorphous Ti₀.₇Ta₀.₃O₁.₅₆N₀.₃₉ on GaN", "family": "amorphous insulators on GaN and silicon carbide", "design": {"channel": "GaN", "host": "Ti", "guest": "Ta", "share": 0.3, "nitrogen": 0.2}, "what": "one periodic stack of amorphous Ti₀.₇Ta₀.₃O₁.₅₆N₀.₃₉ and GaN(0001), with two interfaces", "formula": "Ga120Ta11Ti26H18N135O66", "method": "Quenched from the melt with the learned potential PET-MAD, and partly relaxed in r²SCAN with the channel's inner planes held. The barriers use this stack's line-up, HSE06 edges for the channel, and dielectric-dependent PBE0 edges for the vibrating glass. The channel is two mirrored halves, whose backs are capped with hydrogen and face each other across a gap.", "check_against_measurements": {"summary": "Barriers for holes were compared with 18 photoemission values from three groups, mostly of simple oxides on GaN. A change of insulator within one group's values was 0.63 eV off, against 1.03 eV for predicting no change, but among the metal oxides alone it was hardly better than predicting no change. Barriers for electrons failed the same check (1.6 eV off, no better than no change), and oxynitrides, the interface's own dipole and the other properties are unchecked.", "properties": {"barrier for holes": {"bar": "missed, with an error in a change of 0.63 eV, where 0.5 was allowed and predicting no change gives 1.03", "least_change_taken_as_resolved": "0.65 eV"}}, "failed": {"barrier for electrons": "an error in a change of 1.63 eV, against a bar of 0.50 and 1.60 for predicting no change"}}, "known_limit": "Against 12 measured cases on GaN and SiC, ten of this method's conduction edges were within about 0.8 eV, as often high as low. MgO's was about 3 eV too low, and that of an oxide of Al and Ti 1.5 eV too high. So a change in the barrier for electrons between insulators was no better than predicting none.", "caveats": ["By our own rule, a cell is partly crystallised if its cations' strongest Bragg peak is over half a perfect crystal's. Glassy ones have 0.15 to 0.4 of it, and some lie between.", "The hybrid's gaps of these glasses can miss those of real films by about 2 eV either way. Silica's is 9.9 eV against a measured 8.9 (Afanas'ev and Stesmans, 2000), and MgO's barriers on GaN are 2.3 eV for holes and 0.1 for electrons, against a measured 1.2 and 2.8 (Supardan and colleagues, 2019)."], "against_photoemission": "This very pair wasn't compared. In the check's TiO₂ on GaN, the insulator's conduction edge over the channel's valence edge is 0.53 eV above one group's measured value, and the barrier for holes is 0.34 eV above one group's measured value. Nitrogen moves the valence edge, and this design may miss by another amount.", "quench_ps": 13.8, "partly_crystallised": false, "strongest_bragg_peak_of_the_cations": 0.446, "barriers_ev": {"electrons": 0.054, "holes": 0.556}, "r2scan_gap_at_one_k_point_ev": 1.863, "largest_force_left_ev_angstrom": 0.339, "structure_from_learned_potential": {"lattice_angstrom": [[9.567, 5.524, 0.0], [-9.567, 5.524, 0.0], [0.0, 0.0, 46.171]], "sites_fractional": [["Ga", 0.0002, 0.5034, 0.6079], ["Ga", 0.1653, 0.8354, 0.6067], ["Ga", 0.9972, 0.0031, 0.6107], ["Ga", 0.1622, 0.3327, 0.6066], ["Ga", 0.3329, 0.6709, 0.6069], ["Ga", 0.3334, 0.1703, 0.6066], ["Ga", 0.5036, 0.5025, 0.6075], ["Ga", 0.6669, 0.8351, 0.6064], ["Ga", 0.5022, 0.0055, 0.6063], ["Ga", 0.6662, 0.3357, 0.6076], ["Ga", 0.8336, 0.6689, 0.6064], ["Ga", 0.8317, 0.1717, 0.6069], ["N", 0.1672, 0.6687, 0.5931], ["N", 0.3332, 0.0027, 0.5941], ["N", 0.1639, 0.1656, 0.5943], ["N", 0.3341, 0.5027, 0.5955], ["N", 0.4989, 0.8356, 0.5932], ["N", 0.5004, 0.3363, 0.593], ["N", 0.6663, 0.6687, 0.5927], ["N", 0.833, 0.0039, 0.5944], ["N", 0.6659, 0.1706, 0.5927], ["N", 0.8334, 0.5018, 0.5939], ["N", 0.9998, 0.8389, 0.5944], ["N", 0.9982, 0.337, 0.5925], ["Ga", 0.1664, 0.6664, 0.5512], ["Ga", 0.3334, 0.0003, 0.5515], ["Ga", 0.1656, 0.1657, 0.5518], ["Ga", 0.3337, 0.5003, 0.5519], ["Ga", 0.4999, 0.8335, 0.5512], ["Ga", 0.5005, 0.3338, 0.5512], ["Ga", 0.6665, 0.6666, 0.551], ["Ga", 0.8341, 0.0009, 0.5519], ["Ga", 0.6669, 0.1675, 0.551], ["Ga", 0.8334, 0.4998, 0.5516], ["Ga", 0.9999, 0.8348, 0.5518], ["Ga", 0.9994, 0.3339, 0.5511], ["N", 0.0, 0.5, 0.5376], ["N", 0.1667, 0.8333, 0.5376], ["N", 0.0, 0.0, 0.5376], ["N", 0.1667, 0.3333, 0.5376], ["N", 0.3333, 0.6667, 0.5376], ["N", 0.3333, 0.1667, 0.5376], ["N", 0.5, 0.5, 0.5376], ["N", 0.6667, 0.8333, 0.5376], ["N", 0.5, 0.0, 0.5376], ["N", 0.6667, 0.3333, 0.5376], ["N", 0.8333, 0.6667, 0.5376], ["N", 0.8333, 0.1667, 0.5376], ["Ga", 0.0, 0.5, 0.4952], ["Ga", 0.1667, 0.8333, 0.4952], ["Ga", 0.0, 0.0, 0.4952], ["Ga", 0.1667, 0.3333, 0.4952], ["Ga", 0.3333, 0.6667, 0.4952], ["Ga", 0.3333, 0.1667, 0.4952], ["Ga", 0.5, 0.5, 0.4952], ["Ga", 0.6667, 0.8333, 0.4952], ["Ga", 0.5, 0.0, 0.4952], ["Ga", 0.6667, 0.3333, 0.4952], ["Ga", 0.8333, 0.6667, 0.4952], ["Ga", 0.8333, 0.1667, 0.4952], ["N", 0.1667, 0.6667, 0.4813], ["N", 0.3333, 1.0, 0.4813], ["N", 0.1667, 0.1667, 0.4813], ["N", 0.3333, 0.5, 0.4813], ["N", 0.5, 0.8333, 0.4813], ["N", 0.5, 0.3333, 0.4813], ["N", 0.6667, 0.6667, 0.4813], ["N", 0.8333, 1.0, 0.4813], ["N", 0.6667, 0.1667, 0.4813], ["N", 0.8333, 0.5, 0.4813], ["N", 0.0, 0.8333, 0.4813], ["N", 1.0, 0.3333, 0.4813], ["Ga", 0.1667, 0.6667, 0.4389], ["Ga", 0.3333, 1.0, 0.4389], ["Ga", 0.1667, 0.1667, 0.4389], ["Ga", 0.3333, 0.5, 0.4389], ["Ga", 0.5, 0.8333, 0.4389], ["Ga", 0.5, 0.3333, 0.4389], ["Ga", 0.6667, 0.6667, 0.4389], ["Ga", 0.8333, 1.0, 0.4389], ["Ga", 0.6667, 0.1667, 0.4389], ["Ga", 0.8333, 0.5, 0.4389], ["Ga", 0.0, 0.8333, 0.4389], ["Ga", 1.0, 0.3333, 0.4389], ["N", 0.0, 0.5, 0.4251], ["N", 0.1667, 0.8333, 0.4251], ["N", 0.0, 0.0, 0.4251], ["N", 0.1667, 0.3333, 0.4251], ["N", 0.3333, 0.6667, 0.4251], ["N", 0.3333, 0.1667, 0.4251], ["N", 0.5, 0.5, 0.4251], ["N", 0.6667, 0.8333, 0.4251], ["N", 0.5, 0.0, 0.4251], ["N", 0.6667, 0.3333, 0.4251], ["N", 0.8333, 0.6667, 0.4251], ["N", 0.8333, 0.1667, 0.4251], ["Ga", 0.0, 0.5, 0.3827], ["Ga", 0.1667, 0.8333, 0.3827], ["Ga", 0.0, 0.0, 0.3827], ["Ga", 0.1667, 0.3333, 0.3827], ["Ga", 0.3333, 0.6667, 0.3827], ["Ga", 0.3333, 0.1667, 0.3827], ["Ga", 0.5, 0.5, 0.3827], ["Ga", 0.6667, 0.8333, 0.3827], ["Ga", 0.5, 0.0, 0.3827], ["Ga", 0.6667, 0.3333, 0.3827], ["Ga", 0.8333, 0.6667, 0.3827], ["Ga", 0.8333, 0.1667, 0.3827], ["N", 0.1667, 0.6667, 0.3688], ["N", 0.3333, 1.0, 0.3688], ["N", 0.1667, 0.1667, 0.3688], ["N", 0.3333, 0.5, 0.3688], ["N", 0.5, 0.8333, 0.3688], ["N", 0.5, 0.3333, 0.3688], ["N", 0.6667, 0.6667, 0.3688], ["N", 0.8333, 1.0, 0.3688], ["N", 0.6667, 0.1667, 0.3688], ["N", 0.8333, 0.5, 0.3688], ["N", 0.0, 0.8333, 0.3688], ["N", 1.0, 0.3333, 0.3688], ["H", 0.3333, 1.0, 0.3467], ["H", 0.1667, 0.1667, 0.3467], ["H", 0.3333, 0.5, 0.3467], ["H", 0.5, 0.8333, 0.3467], ["H", 0.6667, 0.6667, 0.3467], ["H", 0.6667, 0.1667, 0.3467], ["H", 0.8333, 0.5, 0.3467], ["H", 0.0, 0.8333, 0.3467], ["H", 1.0, 0.3333, 0.3467], ["Ga", 0.002, 0.5036, 0.9997], ["Ga", 0.1704, 0.8379, 0.9978], ["Ga", 0.999, 0.9984, 0.0013], ["Ga", 0.1654, 0.3378, 0.0], ["Ga", 0.3353, 0.6715, 0.0012], ["Ga", 0.3297, 0.1696, 0.0005], ["Ga", 0.5091, 0.5023, 0.999], ["Ga", 0.6624, 0.8293, 0.0023], ["Ga", 0.5006, 0.9975, 0.9987], ["Ga", 0.6616, 0.3283, 0.9986], ["Ga", 0.8348, 0.6717, 0.0003], ["Ga", 0.8331, 0.1676, 0.0015], ["N", 0.1672, 0.6714, 0.0141], ["N", 0.3361, 0.0052, 0.013], ["N", 0.1646, 0.17, 0.0144], ["N", 0.3385, 0.502, 0.0125], ["N", 0.4988, 0.8352, 0.0156], ["N", 0.4989, 0.332, 0.014], ["N", 0.6682, 0.6662, 0.0155], ["N", 0.8315, 0.9984, 0.0138], ["N", 0.6646, 0.1654, 0.0141], ["N", 0.8302, 0.4986, 0.0117], ["N", 0.0042, 0.8346, 0.0139], ["N", 0.9991, 0.3356, 0.0144], ["Ga", 0.1668, 0.6679, 0.056], ["Ga", 0.3339, 0.0005, 0.0555], ["Ga", 0.1669, 0.1675, 0.0564], ["Ga", 0.3347, 0.5003, 0.0556], ["Ga", 0.4996, 0.834, 0.0569], ["Ga", 0.5001, 0.3332, 0.056], ["Ga", 0.6666, 0.666, 0.0568], ["Ga", 0.8331, 0.9997, 0.0564], ["Ga", 0.6655, 0.1662, 0.056], ["Ga", 0.8326, 0.4994, 0.0553], ["Ga", 0.0013, 0.8333, 0.0561], ["Ga", 0.0002, 0.3339, 0.0564], ["N", 0.0, 0.5, 0.0701], ["N", 0.1667, 0.8333, 0.0701], ["N", 0.0, 0.0, 0.0701], ["N", 0.1667, 0.3333, 0.0701], ["N", 0.3333, 0.6667, 0.0701], ["N", 0.3333, 0.1667, 0.0701], ["N", 0.5, 0.5, 0.0701], ["N", 0.6667, 0.8333, 0.0701], ["N", 0.5, 0.0, 0.0701], ["N", 0.6667, 0.3333, 0.0701], ["N", 0.8333, 0.6667, 0.0701], ["N", 0.8333, 0.1667, 0.0701], ["Ga", 0.0, 0.5, 0.1125], ["Ga", 0.1667, 0.8333, 0.1125], ["Ga", 0.0, 0.0, 0.1125], ["Ga", 0.1667, 0.3333, 0.1125], ["Ga", 0.3333, 0.6667, 0.1125], ["Ga", 0.3333, 0.1667, 0.1125], ["Ga", 0.5, 0.5, 0.1125], ["Ga", 0.6667, 0.8333, 0.1125], ["Ga", 0.5, 0.0, 0.1125], ["Ga", 0.6667, 0.3333, 0.1125], ["Ga", 0.8333, 0.6667, 0.1125], ["Ga", 0.8333, 0.1667, 0.1125], ["N", 0.1667, 0.6667, 0.1264], ["N", 0.3333, 1.0, 0.1264], ["N", 0.1667, 0.1667, 0.1264], ["N", 0.3333, 0.5, 0.1264], ["N", 0.5, 0.8333, 0.1264], ["N", 0.5, 0.3333, 0.1264], ["N", 0.6667, 0.6667, 0.1264], ["N", 0.8333, 1.0, 0.1264], ["N", 0.6667, 0.1667, 0.1264], ["N", 0.8333, 0.5, 0.1264], ["N", 0.0, 0.8333, 0.1264], ["N", 1.0, 0.3333, 0.1264], ["Ga", 0.1667, 0.6667, 0.1688], ["Ga", 0.3333, 1.0, 0.1688], ["Ga", 0.1667, 0.1667, 0.1688], ["Ga", 0.3333, 0.5, 0.1688], ["Ga", 0.5, 0.8333, 0.1688], ["Ga", 0.5, 0.3333, 0.1688], ["Ga", 0.6667, 0.6667, 0.1688], ["Ga", 0.8333, 1.0, 0.1688], ["Ga", 0.6667, 0.1667, 0.1688], ["Ga", 0.8333, 0.5, 0.1688], ["Ga", 0.0, 0.8333, 0.1688], ["Ga", 1.0, 0.3333, 0.1688], ["N", 0.0, 0.5, 0.1826], ["N", 0.1667, 0.8333, 0.1826], ["N", 0.0, 0.0, 0.1826], ["N", 0.1667, 0.3333, 0.1826], ["N", 0.3333, 0.6667, 0.1826], ["N", 0.3333, 0.1667, 0.1826], ["N", 0.5, 0.5, 0.1826], ["N", 0.6667, 0.8333, 0.1826], ["N", 0.5, 0.0, 0.1826], ["N", 0.6667, 0.3333, 0.1826], ["N", 0.8333, 0.6667, 0.1826], ["N", 0.8333, 0.1667, 0.1826], ["Ga", 0.0, 0.5, 0.225], ["Ga", 0.1667, 0.8333, 0.225], ["Ga", 0.0, 0.0, 0.225], ["Ga", 0.1667, 0.3333, 0.225], ["Ga", 0.3333, 0.6667, 0.225], ["Ga", 0.3333, 0.1667, 0.225], ["Ga", 0.5, 0.5, 0.225], ["Ga", 0.6667, 0.8333, 0.225], ["Ga", 0.5, 0.0, 0.225], ["Ga", 0.6667, 0.3333, 0.225], ["Ga", 0.8333, 0.6667, 0.225], ["Ga", 0.8333, 0.1667, 0.225], ["N", 0.1667, 0.6667, 0.2389], ["N", 0.3333, 1.0, 0.2389], ["N", 0.1667, 0.1667, 0.2389], ["N", 0.3333, 0.5, 0.2389], ["N", 0.5, 0.8333, 0.2389], ["N", 0.5, 0.3333, 0.2389], ["N", 0.6667, 0.6667, 0.2389], ["N", 0.8333, 1.0, 0.2389], ["N", 0.6667, 0.1667, 0.2389], ["N", 0.8333, 0.5, 0.2389], ["N", 0.0, 0.8333, 0.2389], ["N", 1.0, 0.3333, 0.2389], ["H", 0.3333, 1.0, 0.261], ["H", 0.1667, 0.1667, 0.261], ["H", 0.3333, 0.5, 0.261], ["H", 0.5, 0.8333, 0.261], ["H", 0.6667, 0.6667, 0.261], ["H", 0.6667, 0.1667, 0.261], ["H", 0.8333, 0.5, 0.261], ["H", 0.0, 0.8333, 0.261], ["H", 1.0, 0.3333, 0.261], ["Ti", 0.678, 0.139, 0.9387], ["Ti", 0.1633, 0.6824, 0.667], ["O", 0.609, 0.777, 0.965], ["Ti", 0.6961, 0.6826, 0.6677], ["O", 0.2874, 0.1968, 0.7958], ["O", 0.7669, 0.2676, 0.9087], ["N", 0.0341, 0.5549, 0.8006], ["N", 0.5056, 0.9717, 0.9574], ["O", 0.0339, 0.2077, 0.6989], ["Ti", 0.9522, 0.4062, 0.7745], ["O", 0.7045, 0.7821, 0.8165], ["O", 0.455, 0.8967, 0.8486], ["O", 0.0757, 0.4825, 0.9068], ["N", 0.6423, 0.8103, 0.6473], ["O", 0.3323, 0.3362, 0.6939], ["O", 0.0916, 0.9756, 0.7035], ["Ta", 0.8115, 0.9364, 0.8978], ["O", 0.532, 0.0095, 0.6462], ["O", 0.607, 0.537, 0.7011], ["O", 0.0205, 0.0227, 0.9619], ["Ta", 0.5034, 0.7788, 0.9336], ["O", 0.9041, 0.4791, 0.8621], ["N", 0.15, 0.3433, 0.958], ["Ti", 0.7103, 0.6108, 0.9351], ["Ti", 0.7059, 0.4589, 0.7706], ["O", 0.5394, 0.3208, 0.7525], ["O", 0.6744, 0.9735, 0.9179], ["O", 0.5992, 0.5651, 0.7683], ["O", 0.0546, 0.8023, 0.7558], ["N", 0.377, 0.5833, 0.9166], ["Ti", 0.7398, 0.7374, 0.7829], ["O", 0.5953, 0.0082, 0.6959], ["Ti", 0.0535, 0.7365, 0.7926], ["O", 0.826, 0.2054, 0.6462], ["O", 0.5301, 0.5001, 0.6478], ["Ta", 0.2057, 0.3601, 0.718], ["O", 0.0319, 0.8335, 0.8223], ["N", 0.6589, 0.7322, 0.9095], ["O", 0.3627, 0.5183, 0.738], ["N", 0.8334, 0.2865, 0.6975], ["O", 0.4401, 0.1299, 0.9189], ["Ta", 0.1556, 0.25, 0.7839], ["O", 0.6898, 0.3546, 0.8008], ["O", 0.0389, 0.5218, 0.9609], ["O", 0.5636, 0.4844, 0.9612], ["O", 0.8806, 0.2919, 0.8104], ["Ti", 0.3525, 0.9474, 0.9352], ["O", 0.1949, 0.8794, 0.8724], ["Ta", 0.6116, 0.8696, 0.8376], ["O", 0.1362, 0.1086, 0.8538], ["Ti", 0.8927, 0.4481, 0.9027], ["O", 0.8314, 0.7115, 0.9618], ["O", 0.3202, 0.0312, 0.7389], ["O", 0.8167, 0.0241, 0.7203], ["O", 0.315, 0.2075, 0.9596], ["Ti", 0.4838, 0.2944, 0.9364], ["O", 0.6855, 0.7998, 0.7496], ["O", 0.8225, 0.5512, 0.9173], ["Ti", 0.8859, 0.1351, 0.8275], ["Ti", 0.1761, 0.5166, 0.9406], ["Ti", 0.4861, 0.5595, 0.8926], ["O", 0.2506, 0.2481, 0.9063], ["O", 0.6438, 0.3195, 0.6475], ["Ti", 0.6748, 0.1794, 0.7925], ["O", 0.3237, 0.4209, 0.8605], ["O", 0.9816, 0.1094, 0.909], ["O", 0.4812, 0.091, 0.7877], ["N", 0.0594, 0.3359, 0.7524], ["N", 0.0199, 0.5139, 0.6491], ["N", 0.206, 0.6067, 0.85], ["O", 0.3531, 0.1978, 0.6462], ["O", 0.6217, 0.2759, 0.9587], ["O", 0.3389, 0.7075, 0.6496], ["O", 0.9252, 0.8595, 0.8827], ["Ti", 0.1637, 0.2576, 0.8732], ["O", 0.8167, 0.6694, 0.6458], ["Ti", 0.4318, 0.8927, 0.7914], ["O", 0.8131, 0.8095, 0.6938], ["O", 0.4411, 0.7296, 0.8069], ["Ta", 0.4757, 0.3286, 0.6714], ["Ta", 0.5505, 0.6195, 0.7295], ["O", 0.2521, 0.8251, 0.7928], ["Ti", 0.667, 0.1941, 0.6744], ["N", 0.3687, 0.8239, 0.9084], ["Ta", 0.5164, 0.846, 0.6672], ["Ti", 0.0144, 0.4596, 0.8379], ["Ti", 0.8875, 0.211, 0.7268], ["Ta", 0.1321, 0.1819, 0.9405], ["O", 0.8559, 0.4662, 0.7521], ["N", 0.6692, 0.0221, 0.8103], ["N", 0.7789, 0.985, 0.8601], ["Ti", 0.3006, 0.7965, 0.8719], ["O", 0.158, 0.4764, 0.695], ["O", 0.1189, 0.3137, 0.6448], ["N", 0.9853, 0.1091, 0.7999], ["O", 0.1821, 0.758, 0.703], ["O", 0.5053, 0.6752, 0.8571], ["O", 0.768, 0.1976, 0.7588], ["Ta", 0.3351, 0.5683, 0.8328], ["Ti", 0.6205, 0.9149, 0.7276], ["O", 0.8145, 0.1707, 0.9618], ["O", 0.5416, 0.231, 0.6943], ["Ti", 0.1619, 0.8864, 0.7246], ["O", 0.8383, 0.6496, 0.7869], ["N", 0.5289, 0.752, 0.7039], ["Ti", 0.0679, 0.9173, 0.8573], ["O", 0.3283, 0.6783, 0.9611], ["O", 0.4923, 0.8911, 0.7553], ["O", 0.541, 0.4345, 0.9081], ["O", 0.227, 0.2275, 0.7462], ["O", 0.9748, 0.0046, 0.6506], ["Ta", 0.0001, 0.3489, 0.6677], ["O", 0.2038, 0.878, 0.9588], ["Ti", 0.3815, 0.1735, 0.7643], ["O", 0.1619, 0.8137, 0.646], ["O", 0.2303, 0.423, 0.8051], ["O", 0.0235, 0.2876, 0.8527], ["Ti", 0.9522, 0.9926, 0.6887]]}, "structure_after_r2scan": {"lattice_angstrom": [[9.567, 5.524, 0.0], [-9.567, 5.524, 0.0], [0.0, 0.0, 46.171]], "sites_fractional": [["Ga", 0.9989, 0.5008, 0.6084], ["Ga", 0.1638, 0.8334, 0.6065], ["Ga", 0.9978, 0.0001, 0.6092], ["Ga", 0.1602, 0.3297, 0.6073], ["Ga", 0.3319, 0.6684, 0.6067], ["Ga", 0.3324, 0.1678, 0.6064], ["Ga", 0.5032, 0.5002, 0.6079], ["Ga", 0.665, 0.8316, 0.6073], ["Ga", 0.5009, 0.0013, 0.6074], ["Ga", 0.665, 0.3326, 0.6078], ["Ga", 0.8321, 0.6668, 0.6072], ["Ga", 0.8301, 0.1688, 0.6069], ["N", 0.1658, 0.6664, 0.5932], ["N", 0.333, 0.0002, 0.5942], ["N", 0.164, 0.1646, 0.5939], ["N", 0.3328, 0.4997, 0.5957], ["N", 0.4983, 0.8333, 0.5934], ["N", 0.4998, 0.3341, 0.593], ["N", 0.6657, 0.6665, 0.593], ["N", 0.8316, 0.0009, 0.5946], ["N", 0.6637, 0.167, 0.593], ["N", 0.8322, 0.4997, 0.5944], ["N", 0.998, 0.8349, 0.5939], ["N", 0.9969, 0.3347, 0.5928], ["Ga", 0.1662, 0.6661, 0.5512], ["Ga", 0.3337, 0.0001, 0.5516], ["Ga", 0.1658, 0.166, 0.5516], ["Ga", 0.3335, 0.4998, 0.5521], ["Ga", 0.5, 0.8336, 0.5513], ["Ga", 0.5006, 0.3338, 0.5513], ["Ga", 0.6666, 0.6666, 0.5513], ["Ga", 0.8335, 0.0004, 0.5519], ["Ga", 0.6664, 0.167, 0.5512], ["Ga", 0.8333, 0.4998, 0.5518], ["Ga", 0.9994, 0.8339, 0.5516], ["Ga", 0.9994, 0.3338, 0.5513], ["N", 0.0, 0.5, 0.5376], ["N", 0.1667, 0.8333, 0.5376], ["N", 0.0, 0.0, 0.5376], ["N", 0.1667, 0.3333, 0.5376], ["N", 0.3333, 0.6667, 0.5376], ["N", 0.3333, 0.1667, 0.5376], ["N", 0.5, 0.5, 0.5376], ["N", 0.6667, 0.8333, 0.5376], ["N", 0.5, 0.0, 0.5376], ["N", 0.6667, 0.3333, 0.5376], ["N", 0.8333, 0.6667, 0.5376], ["N", 0.8333, 0.1667, 0.5376], ["Ga", 0.0, 0.5, 0.4952], ["Ga", 0.1667, 0.8333, 0.4952], ["Ga", 0.0, 0.0, 0.4952], ["Ga", 0.1667, 0.3333, 0.4952], ["Ga", 0.3333, 0.6667, 0.4952], ["Ga", 0.3333, 0.1667, 0.4952], ["Ga", 0.5, 0.5, 0.4952], ["Ga", 0.6667, 0.8333, 0.4952], ["Ga", 0.5, 0.0, 0.4952], ["Ga", 0.6667, 0.3333, 0.4952], ["Ga", 0.8333, 0.6667, 0.4952], ["Ga", 0.8333, 0.1667, 0.4952], ["N", 0.1667, 0.6667, 0.4813], ["N", 0.3333, 1.0, 0.4813], ["N", 0.1667, 0.1667, 0.4813], ["N", 0.3333, 0.5, 0.4813], ["N", 0.5, 0.8333, 0.4813], ["N", 0.5, 0.3333, 0.4813], ["N", 0.6667, 0.6667, 0.4813], ["N", 0.8333, 1.0, 0.4813], ["N", 0.6667, 0.1667, 0.4813], ["N", 0.8333, 0.5, 0.4813], ["N", 0.0, 0.8333, 0.4813], ["N", 1.0, 0.3333, 0.4813], ["Ga", 0.1667, 0.6667, 0.4389], ["Ga", 0.3333, 1.0, 0.4389], ["Ga", 0.1667, 0.1667, 0.4389], ["Ga", 0.3333, 0.5, 0.4389], ["Ga", 0.5, 0.8333, 0.4389], ["Ga", 0.5, 0.3333, 0.4389], ["Ga", 0.6667, 0.6667, 0.4389], ["Ga", 0.8333, 1.0, 0.4389], ["Ga", 0.6667, 0.1667, 0.4389], ["Ga", 0.8333, 0.5, 0.4389], ["Ga", 0.0, 0.8333, 0.4389], ["Ga", 1.0, 0.3333, 0.4389], ["N", 0.0, 0.5, 0.4251], ["N", 0.1667, 0.8333, 0.4251], ["N", 0.0, 0.0, 0.4251], ["N", 0.1667, 0.3333, 0.4251], ["N", 0.3333, 0.6667, 0.4251], ["N", 0.3333, 0.1667, 0.4251], ["N", 0.5, 0.5, 0.4251], ["N", 0.6667, 0.8333, 0.4251], ["N", 0.5, 0.0, 0.4251], ["N", 0.6667, 0.3333, 0.4251], ["N", 0.8333, 0.6667, 0.4251], ["N", 0.8333, 0.1667, 0.4251], ["Ga", 0.0, 0.5, 0.3827], ["Ga", 0.1667, 0.8333, 0.3827], ["Ga", 0.0, 0.0, 0.3827], ["Ga", 0.1667, 0.3333, 0.3827], ["Ga", 0.3333, 0.6667, 0.3827], ["Ga", 0.3333, 0.1667, 0.3827], ["Ga", 0.5, 0.5, 0.3827], ["Ga", 0.6667, 0.8333, 0.3827], ["Ga", 0.5, 0.0, 0.3827], ["Ga", 0.6667, 0.3333, 0.3827], ["Ga", 0.8333, 0.6667, 0.3827], ["Ga", 0.8333, 0.1667, 0.3827], ["N", 0.1667, 0.6667, 0.3688], ["N", 0.3333, 1.0, 0.3688], ["N", 0.1667, 0.1667, 0.3688], ["N", 0.3333, 0.5, 0.3688], ["N", 0.5, 0.8333, 0.3688], ["N", 0.5, 0.3333, 0.3688], ["N", 0.6667, 0.6667, 0.3688], ["N", 0.8333, 1.0, 0.3688], ["N", 0.6667, 0.1667, 0.3688], ["N", 0.8333, 0.5, 0.3688], ["N", 0.0, 0.8333, 0.3688], ["N", 1.0, 0.3333, 0.3688], ["H", 0.3333, 1.0, 0.3467], ["H", 0.1667, 0.1667, 0.3467], ["H", 0.3333, 0.5, 0.3467], ["H", 0.5, 0.8333, 0.3467], ["H", 0.6667, 0.6667, 0.3467], ["H", 0.6667, 0.1667, 0.3467], ["H", 0.8333, 0.5, 0.3467], ["H", 0.0, 0.8333, 0.3467], ["H", 1.0, 0.3333, 0.3467], ["Ga", 0.0043, 0.5027, 0.0003], ["Ga", 0.1723, 0.8376, 0.9976], ["Ga", 0.002, 0.9984, 0.0023], ["Ga", 0.1665, 0.336, 0.0001], ["Ga", 0.3368, 0.6704, 0.0006], ["Ga", 0.3314, 0.1698, 0.0005], ["Ga", 0.5115, 0.5012, 0.999], ["Ga", 0.6639, 0.8285, 0.0024], ["Ga", 0.5022, 0.9969, 0.9983], ["Ga", 0.6631, 0.3266, 0.9985], ["Ga", 0.8367, 0.671, 0.0004], ["Ga", 0.8347, 0.1667, 0.0018], ["N", 0.17, 0.6715, 0.0139], ["N", 0.3377, 0.0047, 0.0127], ["N", 0.1674, 0.1704, 0.015], ["N", 0.3402, 0.5015, 0.0123], ["N", 0.4998, 0.8342, 0.0153], ["N", 0.5011, 0.3311, 0.014], ["N", 0.6701, 0.6655, 0.0155], ["N", 0.8331, 0.9975, 0.0139], ["N", 0.6661, 0.1643, 0.0141], ["N", 0.8319, 0.4976, 0.0117], ["N", 0.0063, 0.8334, 0.0141], ["N", 0.0007, 0.3345, 0.0147], ["Ga", 0.1673, 0.6682, 0.0559], ["Ga", 0.3341, 0.0004, 0.0553], ["Ga", 0.1675, 0.1679, 0.0567], ["Ga", 0.3349, 0.5004, 0.0554], ["Ga", 0.4994, 0.8339, 0.0567], ["Ga", 0.5003, 0.333, 0.056], ["Ga", 0.6668, 0.6658, 0.0568], ["Ga", 0.8331, 0.9996, 0.0564], ["Ga", 0.6655, 0.1661, 0.056], ["Ga", 0.8326, 0.4991, 0.0552], ["Ga", 0.0015, 0.8329, 0.0562], ["Ga", 0.0004, 0.3338, 0.0565], ["N", 0.0, 0.5, 0.0701], ["N", 0.1667, 0.8333, 0.0701], ["N", 0.0, 0.0, 0.0701], ["N", 0.1667, 0.3333, 0.0701], ["N", 0.3333, 0.6667, 0.0701], ["N", 0.3333, 0.1667, 0.0701], ["N", 0.5, 0.5, 0.0701], ["N", 0.6667, 0.8333, 0.0701], ["N", 0.5, 0.0, 0.0701], ["N", 0.6667, 0.3333, 0.0701], ["N", 0.8333, 0.6667, 0.0701], ["N", 0.8333, 0.1667, 0.0701], ["Ga", 0.0, 0.5, 0.1125], ["Ga", 0.1667, 0.8333, 0.1125], ["Ga", 0.0, 0.0, 0.1125], ["Ga", 0.1667, 0.3333, 0.1125], ["Ga", 0.3333, 0.6667, 0.1125], ["Ga", 0.3333, 0.1667, 0.1125], ["Ga", 0.5, 0.5, 0.1125], ["Ga", 0.6667, 0.8333, 0.1125], ["Ga", 0.5, 0.0, 0.1125], ["Ga", 0.6667, 0.3333, 0.1125], ["Ga", 0.8333, 0.6667, 0.1125], ["Ga", 0.8333, 0.1667, 0.1125], ["N", 0.1667, 0.6667, 0.1264], ["N", 0.3333, 1.0, 0.1264], ["N", 0.1667, 0.1667, 0.1264], ["N", 0.3333, 0.5, 0.1264], ["N", 0.5, 0.8333, 0.1264], ["N", 0.5, 0.3333, 0.1264], ["N", 0.6667, 0.6667, 0.1264], ["N", 0.8333, 1.0, 0.1264], ["N", 0.6667, 0.1667, 0.1264], ["N", 0.8333, 0.5, 0.1264], ["N", 0.0, 0.8333, 0.1264], ["N", 1.0, 0.3333, 0.1264], ["Ga", 0.1667, 0.6667, 0.1688], ["Ga", 0.3333, 1.0, 0.1688], ["Ga", 0.1667, 0.1667, 0.1688], ["Ga", 0.3333, 0.5, 0.1688], ["Ga", 0.5, 0.8333, 0.1688], ["Ga", 0.5, 0.3333, 0.1688], ["Ga", 0.6667, 0.6667, 0.1688], ["Ga", 0.8333, 1.0, 0.1688], ["Ga", 0.6667, 0.1667, 0.1688], ["Ga", 0.8333, 0.5, 0.1688], ["Ga", 0.0, 0.8333, 0.1688], ["Ga", 1.0, 0.3333, 0.1688], ["N", 0.0, 0.5, 0.1826], ["N", 0.1667, 0.8333, 0.1826], ["N", 0.0, 0.0, 0.1826], ["N", 0.1667, 0.3333, 0.1826], ["N", 0.3333, 0.6667, 0.1826], ["N", 0.3333, 0.1667, 0.1826], ["N", 0.5, 0.5, 0.1826], ["N", 0.6667, 0.8333, 0.1826], ["N", 0.5, 0.0, 0.1826], ["N", 0.6667, 0.3333, 0.1826], ["N", 0.8333, 0.6667, 0.1826], ["N", 0.8333, 0.1667, 0.1826], ["Ga", 0.0, 0.5, 0.225], ["Ga", 0.1667, 0.8333, 0.225], ["Ga", 0.0, 0.0, 0.225], ["Ga", 0.1667, 0.3333, 0.225], ["Ga", 0.3333, 0.6667, 0.225], ["Ga", 0.3333, 0.1667, 0.225], ["Ga", 0.5, 0.5, 0.225], ["Ga", 0.6667, 0.8333, 0.225], ["Ga", 0.5, 0.0, 0.225], ["Ga", 0.6667, 0.3333, 0.225], ["Ga", 0.8333, 0.6667, 0.225], ["Ga", 0.8333, 0.1667, 0.225], ["N", 0.1667, 0.6667, 0.2389], ["N", 0.3333, 1.0, 0.2389], ["N", 0.1667, 0.1667, 0.2389], ["N", 0.3333, 0.5, 0.2389], ["N", 0.5, 0.8333, 0.2389], ["N", 0.5, 0.3333, 0.2389], ["N", 0.6667, 0.6667, 0.2389], ["N", 0.8333, 1.0, 0.2389], ["N", 0.6667, 0.1667, 0.2389], ["N", 0.8333, 0.5, 0.2389], ["N", 0.0, 0.8333, 0.2389], ["N", 1.0, 0.3333, 0.2389], ["H", 0.3333, 1.0, 0.261], ["H", 0.1667, 0.1667, 0.261], ["H", 0.3333, 0.5, 0.261], ["H", 0.5, 0.8333, 0.261], ["H", 0.6667, 0.6667, 0.261], ["H", 0.6667, 0.1667, 0.261], ["H", 0.8333, 0.5, 0.261], ["H", 0.0, 0.8333, 0.261], ["H", 1.0, 0.3333, 0.261], ["Ti", 0.6843, 0.1253, 0.938], ["Ti", 0.1625, 0.6824, 0.6657], ["O", 0.6109, 0.7731, 0.9652], ["Ti", 0.6957, 0.6807, 0.6689], ["O", 0.309, 0.2092, 0.7905], ["O", 0.7678, 0.2562, 0.9082], ["N", 0.0378, 0.5498, 0.802], ["N", 0.509, 0.9701, 0.957], ["O", 0.0144, 0.1776, 0.6988], ["Ti", 0.9552, 0.4023, 0.7747], ["O", 0.7088, 0.7565, 0.8189], ["O", 0.4634, 0.8903, 0.8425], ["O", 0.0765, 0.4769, 0.9072], ["N", 0.6359, 0.8012, 0.6479], ["O", 0.336, 0.33, 0.6934], ["O", 0.1035, 0.9555, 0.7018], ["Ta", 0.8188, 0.9219, 0.8989], ["O", 0.5251, 0.9977, 0.6474], ["O", 0.6109, 0.5309, 0.7014], ["O", 0.0339, 0.02, 0.9635], ["Ta", 0.5072, 0.7685, 0.933], ["O", 0.9096, 0.4669, 0.8616], ["N", 0.1519, 0.3365, 0.9584], ["Ti", 0.7147, 0.5994, 0.9353], ["Ti", 0.7171, 0.4503, 0.7681], ["O", 0.5572, 0.3015, 0.7517], ["O", 0.6778, 0.961, 0.9178], ["O", 0.5888, 0.5356, 0.7686], ["O", 0.0766, 0.7852, 0.7539], ["N", 0.3826, 0.5736, 0.9163], ["Ti", 0.72, 0.7086, 0.7829], ["O", 0.5953, 0.9912, 0.6969], ["Ti", 0.0546, 0.7253, 0.7922], ["O", 0.8198, 0.1954, 0.6463], ["O", 0.5319, 0.4947, 0.6478], ["Ta", 0.1975, 0.3311, 0.7168], ["O", 0.0275, 0.8175, 0.8221], ["N", 0.664, 0.7193, 0.9098], ["O", 0.3449, 0.4831, 0.7401], ["N", 0.8243, 0.2691, 0.6978], ["O", 0.4342, 0.1197, 0.9187], ["Ta", 0.1555, 0.2407, 0.7817], ["O", 0.7196, 0.3636, 0.7997], ["O", 0.0445, 0.5152, 0.9617], ["O", 0.5686, 0.4801, 0.9616], ["O", 0.8936, 0.2844, 0.8127], ["Ti", 0.3557, 0.9388, 0.9342], ["O", 0.2005, 0.8573, 0.871], ["Ta", 0.6316, 0.8602, 0.8376], ["O", 0.1611, 0.0944, 0.8533], ["Ti", 0.8941, 0.4365, 0.902], ["O", 0.8357, 0.7055, 0.9616], ["O", 0.3332, 0.0249, 0.7414], ["O", 0.8016, 0.0132, 0.7318], ["O", 0.3205, 0.2064, 0.9597], ["Ti", 0.4895, 0.2862, 0.9368], ["O", 0.6621, 0.7681, 0.7501], ["O", 0.8274, 0.5397, 0.9176], ["Ti", 0.9027, 0.1277, 0.829], ["Ti", 0.1768, 0.5095, 0.9407], ["Ti", 0.4943, 0.5529, 0.8924], ["O", 0.2433, 0.2465, 0.9049], ["O", 0.6416, 0.3118, 0.6476], ["Ti", 0.6954, 0.1761, 0.7964], ["O", 0.3564, 0.4179, 0.8578], ["O", 0.9725, 0.0868, 0.9134], ["O", 0.4969, 0.0851, 0.7949], ["N", 0.0533, 0.3247, 0.7535], ["N", 0.0173, 0.5075, 0.6498], ["N", 0.2187, 0.5958, 0.8496], ["O", 0.3498, 0.191, 0.646], ["O", 0.6248, 0.2688, 0.9588], ["O", 0.3324, 0.6994, 0.6487], ["O", 0.9386, 0.8523, 0.8837], ["Ti", 0.1927, 0.2558, 0.8686], ["O", 0.817, 0.6692, 0.6468], ["Ti", 0.4329, 0.8802, 0.7968], ["O", 0.8141, 0.8186, 0.6937], ["O", 0.4544, 0.7153, 0.805], ["Ta", 0.4801, 0.3202, 0.6702], ["Ta", 0.5313, 0.5931, 0.7295], ["O", 0.256, 0.8181, 0.7962], ["Ti", 0.6611, 0.1767, 0.6748], ["N", 0.3823, 0.8205, 0.9065], ["Ta", 0.5085, 0.8313, 0.6688], ["Ti", 0.0264, 0.4524, 0.8384], ["Ti", 0.882, 0.1998, 0.7288], ["Ta", 0.1349, 0.176, 0.9407], ["O", 0.8736, 0.4677, 0.75], ["N", 0.6979, 0.0167, 0.8109], ["N", 0.7926, 0.976, 0.8608], ["Ti", 0.3171, 0.7878, 0.8696], ["O", 0.1365, 0.4473, 0.6969], ["O", 0.1117, 0.3031, 0.6453], ["N", 0.004, 0.1012, 0.8023], ["O", 0.2193, 0.7628, 0.7014], ["O", 0.5034, 0.6792, 0.859], ["O", 0.7726, 0.2042, 0.7614], ["Ta", 0.347, 0.559, 0.8312], ["Ti", 0.6116, 0.8979, 0.7305], ["O", 0.8183, 0.1637, 0.9621], ["O", 0.5349, 0.2152, 0.6938], ["Ti", 0.1844, 0.8801, 0.7243], ["O", 0.8438, 0.6509, 0.7818], ["N", 0.5136, 0.7276, 0.7043], ["Ti", 0.0757, 0.9024, 0.8571], ["O", 0.3315, 0.6727, 0.9602], ["O", 0.4996, 0.8933, 0.7589], ["O", 0.5457, 0.4256, 0.9087], ["O", 0.1808, 0.1881, 0.7428], ["O", 0.9885, 0.9964, 0.649], ["Ta", 0.9923, 0.3394, 0.6681], ["O", 0.2089, 0.8711, 0.9584], ["Ti", 0.4133, 0.1568, 0.7688], ["O", 0.1553, 0.8122, 0.6459], ["O", 0.23, 0.4103, 0.8052], ["O", 0.042, 0.278, 0.8545], ["Ti", 0.9717, 0.9854, 0.6868]]}, "definitions": "The barrier for holes is the channel's valence edge less the insulator's, and that for electrons is the insulator's conduction edge less the channel's. By our own rule, the glass's valence edge passes over one filled level for every 20 anions, which in oxides usually puts it 0.2 to 0.7 eV under the highest, and with nitrogen can put it further. Its conduction edge passes over up to as many empty levels that are spread over fewer than ten atoms.", "run_times": ["r²SCAN and HSE06 on the channel's crystal (4 atoms): 11 s on 16 vCPUs (Intel Xeon).", "melt, quench and vibrations of the glass with PET-MAD, 6 runs (109 atoms): 1,966 to 2,389 s each on 4 vCPUs (AMD EPYC).", "r²SCAN relaxation of the glass in the DFT code, 6 runs (109 atoms): 270 to 823 s each on 16 vCPUs (AMD EPYC).", "levels of the glass in the DFT code, once with HSE06 and twice with dielectric-dependent PBE0, 6 runs (109 atoms): 324 to 640 s each on 16 vCPUs (AMD EPYC, Intel Xeon).", "melt and quench of the insulator on the channel with PET-MAD, 10 runs (286 atoms): 1,251 to 1,834 s each on 16 vCPUs (AMD EPYC).", "r²SCAN relaxation of the stack in the DFT code, 10 runs (376 atoms): 429 to 1,121 s each on 16 vCPUs (AMD EPYC)."]}